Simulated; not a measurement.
{"formula": "VF2", "space_group": "P4_2/mnm", "property": "magnetic ground state among collinear orders", "method": {"name": "r²SCAN+U (U = 1 eV on V)", "program": "dft", "known_error": "On oxides and halides with a U in our tests, it told rightly whether a magnet has a net moment or is an antiferromagnet in 158 of 184, missed measured ordered moments by 0.3 μB on average, and gave an order to 10 of 11 that really have none."}, "notes": ["The moments are spins alone, and a site's is that within a sphere whose radius is about 0.4 of its atom's shortest bond.", "In our tests on five chlorides and bromides, the gap in r²SCAN with a U was up to 1.5 eV too narrow. We have tested no fluoride, whose gap may be several eV too narrow."], "caution": "Some of these results are doubtful; see the notes after them.", "structure": {"cell": {"a": 4.825, "c": 3.223}, "sites": [["V", "2a", 0, 0, 0], ["F", "4f", 0.3042, 0.3042, 0]], "relaxed_in": "r²SCAN+U (U = 1 eV on V)", "starting_structure": "a measured one from the Crystallography Open Database"}, "values": {"magnetic_order": "antiferromagnetic", "kind_of_order_is_decided_in_this_method": true, "net_moment_μB_per_formula_unit": 0.0, "site_moments_μB": {"V": [2.28, -2.28]}, "list_of_orders": [{"order": "the ground state's order (spins opposed in all of the V–V pairs at 3.26 Å and half at 4.80 Å)", "energy_meV_per_magnetic_atom": -2.5}, {"order": "spins opposed in all of the V–V pairs at 3.26 Å and 1/4 at 4.80 Å", "energy_meV_per_magnetic_atom": -2.4}, {"order": "spins opposed in all of the V–V pairs at 3.26 Å and none at 4.80 Å", "energy_meV_per_magnetic_atom": -2.4}, {"order": "spins opposed in all of the V–V pairs at 3.26 Å and 3/4 at 4.80 Å", "energy_meV_per_magnetic_atom": -2.4}, {"order": "parallel spins", "energy_meV_per_magnetic_atom": 0}]}, "measured": ["The measured magnetic order is antiferromagnetic, in a spiral along the c axis, at 1.3 K, by neutron diffraction, on a powder and single crystals (Lau et al., Journal of Applied Physics, 1969).", "A real order can be non-collinear, or repeat over a longer distance than any of the few arrangements that are calculated."], "ground_state": {"method": "r²SCAN+U", "program": "dft", "energy_above_hull_meV_per_atom": 0}, "notes_on_the_results": {"notes": ["By their coarse meshes of k-points, the list's energies can be several meV off.", "Spins are opposed in all of the V–V pairs at 3.22 Å and in half at 3.77 Å. The spins form alternating (101) layers, 2.7 Å apart.", "This is the lowest state found from 12 collinear starts. The list's distances and energies, per V, are from rougher runs with fewer k-points, on the structure relaxed from parallel spins. With the two compared states relaxed and with the full k-points, this state lies 4.2 meV per V below parallel spins. The list leaves out further states, from −2.2 up."]}}